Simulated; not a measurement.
{"formula": "Ca3In3SnBi2", "space_group": "P-62m", "property": "optical response and colour of a metal", "method": {"name": "r²SCAN+rVV10", "program": "dft", "known_error": "In our tests on 21 metals, its reflectance near 633 nm missed the measured one by 4 percentage points in the median, but by 19 to 28 in copper, TiN and AuAl₂, and in an earlier test by 38 in VN."}, "notes": ["The spectrum is that of independent particles, without local fields or spin–orbit coupling. The free electrons' damping isn't calculated, but taken as 0.1 eV. The transitions between bands are smeared by 0.1 eV, and their lifetimes, which would smooth peaks and dips, are left out.", "A reflectance is a flat surface's at normal incidence, and the colour is that of its mirror reflection in daylight. They and ε are means over polarisations. The film is free-standing and has that mean ε, and the sunlight is AM1.5G. The sphere is far smaller than the wavelength, and a value for a range is a mean over photon energy. The dip is the lowest clear local minimum from 390 to 750 nm, and its place is only rough.", "The lowest plasmon is taken as the first energy at which ε₁ rises through zero with an ε₂ under 2, or under 5 if that zero is sharp. The strongest peak of energy loss can lie far higher. Over 8 eV ε₁ often grazes zero, so the plasmon can be many eV wide, and another zero could have counted. Its energy hasn't been tested against measurement."], "values": {"unscreened_plasma_energy_of_free_electrons_eV": 4.16, "least_unscreened_plasma_energy_over_polarisations_eV": 3.17, "polarisation_of_plasmon_and_onset": "across c", "lowest_plasmon_eV": 11.26, "interband_onset_eV": null, "reflectance_percent": {"450 nm": 59, "550 nm": 51, "633 nm": 46, "650 nm": 46}, "permittivity_at_633_nm": {"ε1": 2.4, "ε2": 16}, "dip_in_reflectance": {"wavelength_nm": 630, "reflectance_percent": 46}, "interband_ε2": {"0.5 eV": 57, "0.75 eV": 47, "1 eV": 30, "1.25 eV": 27, "1.5 eV": 19, "2 eV": 16, "3 eV": 14, "5 eV": 4.5}, "colour_CIELAB": {"L*": 77, "a*": -3, "b*": -7, "C*": 7}, "sunlight_absorbed_by_an_opaque_piece_percent": 41, "daylight_through_a_10_nm_film_percent": 23, "width_of_hyperbolic_range_eV": 0.0, "absorption_of_a_small_sphere_in_water_um2_per_um3": {"400 to 700 nm": 14, "700 to 1350 nm": 6.8}, "mean_interband_ε2_from_800_to_2500_nm": 35}, "structure": {"cell": {"a": 8.259, "c": 4.524}, "sites": [["Ca", "3f", 0.3976, 0, 0], ["In", "3g", 0.7535, 0, 0.5], ["Sn", "1a", 0, 0, 0], ["Bi", "2d", "1/3", "2/3", 0.5]], "relaxed_in": "r²SCAN+rVV10", "starting_structure": "a calculated one from the Alexandria database"}, "ground_state": {"method": "r²SCAN+rVV10", "program": "dft", "energy_above_hull_meV_per_atom": 101, "magnetic_order": "none"}, "notes_on_the_results": {"notes": ["The free electrons' plasma energy is 4.16 eV (4.6 across c and 3.2 along c). The plasmon is given for light polarised across c, where the crystal conducts best. That polarisation's ε₁ first rises through zero at 1.83 eV, but with an ε₂ of 16 that is too damped to count as a plasmon. The lowest zero that is sharp, or has little loss, is the plasmon at 11.26 eV.", "Up to 8 eV, the mean ε₂ of the transitions between bands has a local peak of 22 at 2.4 eV. For light polarised across c, the ε₂ of the transitions between bands is already over 1 at 0.3 eV, the lowest energy that is looked at, so no onset is given. A clear window, in which it stays under 1 just above the plasmon, is looked for only where the plasmon lies under 5 eV.", "At 633 nm, by axis, ε is 1.7 + 18i across c and 3.6 + 10i along c. Depending on the polarisation, it reflects 50% across c and 38% along c, a contrast of 12 points.", "Between 0.5 and 5 eV, a small sphere of it in water absorbs with its most prominent peak at 1.79 eV, where its cross-section for each volume is 13 μm² per μm³ and ε is 1.0 + 12i for the polarisation that absorbs most. By 5 eV that cross-section has risen further, to 118. The sphere's plasmon needs ε₁ near −3.5 and a small ε₂.", "From 3.09 eV to 3.39 eV, ε₁ is negative for one polarisation and positive for another, and that is the widest of several such stretches. But to count as hyperbolic it has to be larger in size than ε₂ in both, and no such range is 0.05 eV wide. Within that stretch it comes nearest at 3.24 eV, where ε is −8.7 + 13i across c and 1.4 + 11i along c."]}, "run_times": {"this_property": ["r²SCAN+rVV10 single point with independent-particle optics (9 atoms, 270 k-points, 147 bands, k·p interpolation between the k-points): 93 s on 4 vCPUs (AMD EPYC)."]}}